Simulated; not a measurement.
{"formula": "Ca3As2F", "space_group": "C2/c", "property": "effective masses", "method": {"name": "r²SCAN without spin–orbit coupling or phonons, as the bare bands' conductivity masses, averaged over each edge's carriers at 300 K", "program": "The DFT code and BoltzTraP2 26.3.1", "known_error": "In our tests against HSE06 with spin–orbit coupling, r²SCAN's mean masses were 8% off for the electrons of 12 semiconductors and 13% off for the holes of nine, which were mostly too light."}, "notes": ["A carrier's mass is the harmonic mean over directions.", "The distance to the next band is the least at one k-point, among the states within 0.1 eV of the edge.", "Values are capped at 50 mₑ. A heavier mass is only rough, and the interpolation's noise can make it far too light.", "Coordinates of k are in the reciprocal axes of the conventional cell."], "caution": "Some of these results are doubtful; see the notes after them.", "structure": {"cell": {"a": 6.068, "b": 13.716, "c": 13.84, "beta": 99.65}, "sites": [["Ca", "4e", 0, 0.002, 0.25], ["Ca", "4e", 0, 0.3897, 0.25], ["Ca", "8f", 0.188, 0.3145, 0.8742], ["Ca", "8f", 0.241, 0.086, 0.5194], ["As", "8f", 0.1618, 0.1991, 0.3231], ["As", "8f", 0.2393, 0.1053, 0.9251], ["F", "8f", 0.2139, 0.4968, 0.8359]], "relaxed_in": "r²SCAN", "starting_structure": "a calculated one from the Alexandria database"}, "values": {"electron_mass_mₑ": 1.3, "electron_masses_by_direction_mₑ": {"at 11° from [101]": 0.56, "at 26° from a": 2.1, "along b": "over 50"}, "electron_density_of_states_mass_mₑ": 3.3, "effective_density_of_conduction_states_at_300_K_per_cm3": 1.5e+20, "conduction_bottom_at": "near k = (0.48, 0.11, −0.5)", "distance_to_the_next_conduction_band_eV": 0.3, "hole_mass_mₑ": 1.1, "hole_masses_by_direction_mₑ": {"along b": 0.58, "at 32° from the normal to the bc plane": 1.1, "at 10° from [10−1]": 5.8}, "hole_density_of_states_mass_mₑ": 1.5, "effective_density_of_valence_states_at_300_K_per_cm3": 4.7e+19, "valence_top_at": "Γ", "distance_to_the_next_valence_band_eV": 0.0}, "ground_state": {"method": "r²SCAN", "program": "dft", "energy_above_hull_meV_per_atom": 66, "magnetic_order": "none"}, "notes_on_the_results": {"notes": ["Electrons, whose edge lies at a point near k = (0.48, 0.11, −0.5): 0.56 mₑ at 11° from [101], 2.09 at 26° from a and 200 along b, with a harmonic mean of 1.32. Their density-of-states mass, with all bands and valleys, is 3.30 mₑ. At the edge's own wavevector, the next band lies 0.48 eV higher. Among the states within 0.1 eV of the edge, that vertical distance falls to about 0.30 eV.", "HSE06 puts the conduction bottom at zone-boundary point k = (0.5, 0.5, −0.5), so the electrons' masses may differ from these.", "The remaining notes are on the crystal's structure and ground state.", "At its size, the gap in r²SCAN is typically 20 to 40% too narrow, by our tests, and can be under half the real one."]}, "run_times": {"this_property": ["r²SCAN single point with band energies, 6 runs (24 atoms, 24 k-points): from 15 s (bands at 23 k-points) to 91 s (bands at 320 k-points) on 16 vCPUs (AMD EPYC), summing to 5.9 min.", "r²SCAN single point with band energies (24 atoms, 24 k-points, bands at 1 k-point): 27 s on 4 vCPUs (AMD EPYC).", "BoltzTraP2, band interpolation and Boltzmann transport (24 atoms, 6 bands, 528 irreducible k-points): 21 s on 4 vCPUs (AMD EPYC).", "Together these used 97 vCPU-minutes."]}}